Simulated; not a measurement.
{"formula": "NH4Ge3O4(BO4)", "space_group": "P-1", "property": "orbital make-up of the electronic states", "method": {"name": "r²SCAN, with Löwdin's projections of the states", "program": "our DFT code", "known_error": "In our tests on 61 crystals, our DFT code and VASP agreed within 0.05 eV on a centre and 1 point on a share nine times in ten, but another choice of orbitals often changes a share by 10 to 60% of itself, and typically moves a centre by 0.1 eV, or by 0.3 for an early metal's d and 0.7 for a metal's p."}, "notes": ["Our DFT code projects the states on free atoms' orbitals, made orthogonal by Löwdin's method, and our own script averages over energy, so counts and shares are approximate.", "A shell's centre is the mean energy of the middle 80% of its filled states, over all its element's atoms, and its marks are the means around their 10% and 90% points. Its count includes its share of the bonds, so a formally empty shell has one too.", "What a shell has below the lowest energy that is counted, as in the 2s bands of N, O and F, is left out, so its count can be short.", "Energies are from the valence-band top, and states are counted down to −12 eV, or −17 for Ge 4s. A shell may have gaps between its marks, so its centre is a mean and needn't be a level. Weight in a distant band can pull a mark far out, and the centre too.", "The shares of the highest filled and the lowest empty state are means over any states that are degenerate with them. Those within 0.3 eV can differ, since a flatter band nearby can outweigh that state.", "The rest of the states lies in shells that aren't named, such as most elements' outer s, or in no orbital, as between the atoms.", "The remaining notes are on the crystal's structure and ground state.", "The gap in r²SCAN is typically 20 to 30% too narrow, by our tests."], "structure": {"cell": {"a": 7.08, "b": 7.409, "c": 7.672, "alpha": 101.88, "beta": 103.1, "gamma": 105.56}, "sites": [["N", "2i", 0.1933, 0.3372, 0.3302], ["H", "2i", 0.036, 0.2681, 0.289], ["H", "2i", 0.2482, 0.3138, 0.2174], ["H", "2i", 0.2251, 0.4848, 0.3892], ["H", "2i", 0.2605, 0.2769, 0.4246], ["Ge", "2i", 0.2251, 0.215, 0.8007], ["Ge", "2i", 0.2478, 0.8446, 0.2657], ["Ge", "2i", 0.3415, 0.6668, 0.897], ["B", "2i", 0.3426, 0.8977, 0.6442], ["O", "2i", 0.019, 0.8942, 0.1845], ["O", "2i", 0.2418, 0.4327, 0.7372], ["O", "2i", 0.2476, 0.6503, 0.0874], ["O", "2i", 0.2504, 0.8178, 0.7798], ["O", "2i", 0.2547, 0.7523, 0.458], ["O", "2i", 0.2891, 0.0746, 0.629], ["O", "2i", 0.3897, 0.2765, 0.0294], ["O", "2i", 0.4361, 0.0604, 0.2916]], "relaxed_in": "r²SCAN", "starting_structure": "a measured one from the Crystallography Open Database"}, "values": {"filled_shells": {"N 2p": {"electrons_per_atom": 4.2, "centre_eV": -6.99, "lower_mark_eV": -7.2, "upper_mark_eV": -5.3}, "H 1s": {"electrons_per_atom": 0.5, "centre_eV": -7.02, "lower_mark_eV": -7.3, "upper_mark_eV": -6.4}, "Ge 4s": {"electrons_per_atom": 0.5, "centre_eV": -7.8, "lower_mark_eV": -9.1, "upper_mark_eV": -4.7}, "Ge 4p": {"electrons_per_atom": 1.0, "centre_eV": -4.41, "lower_mark_eV": -6.8, "upper_mark_eV": -2.2}, "B 2p": {"electrons_per_atom": 1.0, "centre_eV": -4.99, "lower_mark_eV": -7.3, "upper_mark_eV": -2.8}, "O 2p": {"electrons_per_atom": 5.0, "centre_eV": -2.64, "lower_mark_eV": -6.6, "upper_mark_eV": -0.6}}, "shares_within_0.3_eV_of_the_valence_band_top_percent": {"O 2p": 97, "Ge 4p": 1, "the rest": 1}, "shares_within_0.3_eV_of_the_conduction_band_bottom_percent": {"Ge 4s": 44, "O 2p": 17, "H 1s": 8, "Ge 4p": 2, "the rest": 28}, "shares_of_the_highest_filled_state_percent": {"O 2p": 97, "Ge 4p": 1, "the rest": 1}, "shares_of_the_lowest_empty_state_percent": {"Ge 4s": 45, "O 2p": 15, "H 1s": 10, "Ge 4p": 1, "the rest": 29}}, "ground_state": {"method": "r²SCAN", "program": "our DFT code", "energy_above_hull_meV_per_atom": 7, "magnetic_order": "none"}, "run_times": {"this_property": ["Our DFT code, r²SCAN single point with density of states (34 atoms, 4×4×4 k-mesh, 576-point k-mesh for the density of states): 84 s on 16 vCPUs (AMD EPYC)."]}}